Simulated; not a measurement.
{"formula": "Cu2O3", "space_group": "Fdd2", "property": "doping limits", "method": {"name": "r²SCAN supercells of the charged native defects, at one k-point, corrected for their size, and set against HSE06's band edges", "program": "VASP 6.6.1, with our DFT code for the band edges and the permittivity, and pydefect 0.10.1 for the correction", "known_error": "Where two crystals' limits differed by 0.75 eV or more, the one with the lower value had reached the higher measured carrier density in 26 of 26 p-type pairs, mostly against three oxides, and 36 of 47 n-type ones, and in wide gaps the limits can be too hopeful by 0.7 eV or more."}, "notes": ["A limit is the Fermi level at which the first of these native defects costs nothing, and says nothing of whether a dopant dissolves or is shallow."], "caution": "Some of these results are doubtful; see the notes after them.", "values": {"host_band_gap_eV": 1.54, "p_type_limit_above_valence_band_eV": 1.01, "n_type_limit_below_conduction_band_eV": -1.4, "growth_for_these_limits": "the only one that competing phases leave"}, "structure": {"cell": {"a": 9.577, "b": 11.875, "c": 3.446}, "sites": [["Cu", "16b", 0.1165, 0.2031, 0], ["O", "8a", 0, 0, 0.0763], ["O", "16b", 0.018, 0.3318, 0.1223]], "relaxed_in": "r²SCAN", "starting_structure": "a calculated one from the Alexandria database"}, "ground_state": {"method": "r²SCAN", "program": "our DFT code", "energy_above_hull_meV_per_atom": 73, "magnetic_order": "none"}, "notes_on_the_results": {"notes": ["The limits are from vacancies of Cu and O; interstitial Cu and O; the antisites O on Cu and Cu on O. Net charges are in brackets, with any spin. With its electrons paired, each is taken at its usual charges, or, if it has none, at growing charges of both signs, up to one that is too great for it, and beyond 4 only as far as its ions' full charges lead. Unpaired electrons are tried where one of those states has a level for them. A listed state needn't be the defect's stable one anywhere in the gap, and at a high charge may include carriers that the host traps beside it. The supercell has 80 atoms, and its images lie 9.6 Å apart. There, at one mean-value k-point, away from Γ, VASP relaxed 56 defect structures with PBEsol, and then, with r²SCAN, each defect's best at each charge that it held. A relaxation stops, often at its first step in the second functional, once it is predicted to gain under 4 meV more in the first or 8 meV in the second, and that gain is counted. One that runs out of steps may have up to 50 meV left. The size correction (after Kumagai and Oba) uses a static permittivity of 11.3 to 17.8 by axis, from our DFT code's perturbation theory with r²SCAN. That functional gives this crystal a direct gap of only 0.42 eV, so the permittivity is a rough one, from a coarse k-mesh that avoids the points of high symmetry.", "Aligned by the mean electrostatic potential, HSE06's valence-band top lies 0.88 eV below r²SCAN's, and its conduction-band bottom 0.31 eV above r²SCAN's, whose gap is 0.36 eV with the supercell's settings. The chemical potentials are bounded by the crystal's competing phases, calculated in our DFT code with r²SCAN at 0 K, and by O₂ at 1000 K and 1 bar, with free energies from CODATA and the NIST-JANAF tables. Any lower form of its own formula is ignored. These energies put the crystal 71 meV per atom above its competing phases of other formulas, so it is taken as level with them, which narrows the chemical potentials' range or fixes them. No growth is in equilibrium with so unstable a crystal. Its own atoms' chemical potentials are on average 0.07 eV higher than those that are used, and one element's may be many times that, which could shift a limit either way.", "p-type limit: 1.01 eV, counted from the valence-band top into the gap. With the Fermi level there, the O vacancy (2+) costs nothing. This is with chemical potentials, counted from the elements at 0 K, of −1.56 eV for Cu and 0.00 eV for O, in equilibrium with solid Cu₃O₄ (structure by analogy). By these energies the crystal can't form from O₂ at 1000 K and 1 bar (−1.10 eV for O).", "In that growth, with the Fermi level at the valence-band top, the formation energies, in the order in which the donors would pin it, are −2.01 eV for the O vacancy (2+), −0.84 eV for the O vacancy (+, spin 1/2), −1.34 eV for interstitial Cu (2+, spin 1/2), −1.87 eV for interstitial Cu (3+), −1.84 eV for Cu on O (3+), −2.28 eV for Cu on O (4+, spin 1/2), −1.69 eV for the O vacancy (3+, spin 1/2), −2.38 eV for Cu on O (5+, spin 1), 0.72 eV for Cu on O (2+, spin 1/2) and 1.44 eV for Cu on O (+, spin 1). Where a defect costs more at a greater charge, by these energies it never takes that charge with the Fermi level in the gap. Around the O vacancy (2+), its 3 nearest Cu (at first 1.85 to 1.88 Å away) move by 0.1 to 0.4 Å outwards.", "n-type limit: −1.40 eV, counted from the conduction-band bottom into the gap, and so inside the band. Only with the Fermi level there would the Cu vacancy (3−) cost nothing. This is in the same growth. The limit depends on how stable solid Cu₃O₄ really is, for which only a predicted structure was used.", "In that growth, with the Fermi level at the conduction-band bottom, the formation energies, in the order in which the acceptors would pin it, are 4.20 eV for the Cu vacancy (3−), 2.11 eV for the Cu vacancy (−), 3.01 eV for O on Cu (−) and 3.14 eV for Cu on O (−). Where a defect costs more at a greater charge, by these energies it never takes that charge with the Fermi level in the gap. Around the Cu vacancy (3−), its 4 nearest O (at first 1.79 to 1.88 Å away) move about 0.1 Å outwards.", "O on Cu (+) is left out, since it doesn't hold that charge here, and takes electrons from the valence band or from distant atoms. Interstitial Cu (+), the Cu vacancy (2−), interstitial O (2−), interstitial O (−), O on Cu (3−), O on Cu (2−), Cu on O (3−) and Cu on O (2−) are left out, since each doesn't hold that charge here, and gives electrons to the conduction band or to distant atoms. Whether a defect holds a charge was tested only in PBEsol or r²SCAN, so a state that is left out might be held with the Fermi level between r²SCAN's band edge and HSE06's. The n-type limit lies beyond r²SCAN's own band edge, so such a state could pin the Fermi level sooner. A hole or an electron in a wide orbital that is made of a band's own states is taken to move with that band's edge from r²SCAN to HSE06. The formation energies above include that change, which is 0.88 eV for the O vacancy (3+, spin 1/2), 0.31 eV for the O vacancy (+, spin 1/2), 0.62 eV for the Cu vacancy (3−), 0.62 eV for O on Cu (−) and 0.62 eV for Cu on O (−). Far inside a band, a charge state that wasn't calculated can form first. So may one that the defect doesn't hold at the band's edge. Such a limit can therefore be too hopeful, by up to about 1 eV.", "The remaining notes are on the crystal's structure and ground state.", "In r²SCAN, a gap as narrow as this crystal's is often half the real one, or less."]}, "run_times": {"this_property": ["Our DFT code, r²SCAN single point (10 atoms, 160 k-points): 12 s on 4 vCPUs (Intel Xeon).", "Our DFT code, HSE06 single point with band energies (10 atoms, 192 k-points, bands at 3 k-points): 3.2 min on 16 vCPUs (Intel Xeon).", "Our DFT code, r²SCAN single point with band energies (10 atoms, 192 k-points, bands at 4 k-points): 13 s on 4 vCPUs (Intel Xeon).", "Our DFT code, r²SCAN DFPT permittivity and Born charges with their ground state (10 atoms, 81 k-points): 12 min on 4 vCPUs (Intel Xeon).", "Our DFT code, r²SCAN DFPT Γ-point phonons with their ground state (10 atoms, 81 k-points): 15 min on 16 vCPUs (AMD EPYC).", "pydefect, finite-size charge corrections, 73 runs: 1 to 4 s each on 4 vCPUs, summing to 2.8 min.", "Its runs, timed or not, include those on the perfect crystal, and any on an element, but not those behind its hull of competing phases."]}}